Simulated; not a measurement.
{"formula": "FrGa(SeO4)2", "space_group": "C2/m", "property": "spin–orbit splittings at the band edges", "method": {"name": "r²SCAN with spin–orbit coupling", "program": "dft", "known_error": "In our tests on 11 semiconductors with no atom heavier than tellurium, r²SCAN's split-off energies were typically 5% under the measured ones (in Carrier and Wei, arXiv:cond-mat/0403409), while its gaps are usually too narrow, and its spin splittings have had only one test against measurement (Sakano et al., arXiv:1205.3005)."}, "notes": ["The bands, and so the gap, were made self-consistent with spin–orbit coupling, with no atom moved.", "The crystal has an inversion, which with time reversal keeps every level twofold, so no band's spins are split.", "Coordinates of k are in the reciprocal axes of the conventional cell.", "The remaining notes are on the crystal's structure and ground state.", "Nearly all the compounds of Fr from which the hull is built are copies of like elements' compounds, so a missing competing phase is likelier than usual.", "The gap in r²SCAN is typically 20 to 30% too narrow, by our tests."], "values": {"r²SCAN_gap_without_the_coupling_eV": 3.74, "r²SCAN_gap_with_the_coupling_eV": 3.74, "valence_top_at": "zone-boundary point k = (1, 0, −0.5)", "conduction_bottom_at": "Γ", "valence_spin_splitting_meV": 0, "valence_spin_splitting_coefficient_α_eV_Å": 0, "conduction_spin_splitting_meV": 0, "conduction_spin_splitting_coefficient_α_eV_Å": 0}, "structure": {"cell": {"a": 8.331, "b": 5.395, "c": 8.989, "beta": 96.88}, "sites": [["Fr", "2a", 0, 0, 0], ["Ga", "2c", 0, 0, 0.5], ["Se", "4i", 0.3784, 0, 0.6731], ["O", "4i", 0.235, 0, 0.5301], ["O", "4i", 0.3195, 0, 0.8379], ["O", "8j", 0.0048, 0.253, 0.3407]], "relaxed_in": "r²SCAN", "starting_structure": "a guess, made by putting other elements into another crystal's structure, with its cell estimated from like compounds, by learned potentials and a fit to DFT's volumes"}, "ground_state": {"method": "r²SCAN", "program": "dft", "energy_above_hull_meV_per_atom": 0, "magnetic_order": "none"}, "notes_on_the_results": {"notes": ["Without the coupling, neither edge is a threefold level that lies clear of the other bands, so no split-off energy is given."]}, "run_times": {"this_property": ["r²SCAN+SOC single point with band energies (12 atoms, 50 k-points, with a search for the band edges over many further k-points): 2.8 min on 16 vCPUs (Intel Xeon)."]}}